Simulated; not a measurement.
{"series": "Permittivity and gap: Ruddlesden–Popper Sr₂TiO₄ with 1 La for Sr in 4 formula units, made neutral, in the lowest arrangement found, stress-free", "what_changes": "what makes it neutral", "about": "These values are gathered from the members' own records, and the series may have further members that aren't given here. A pair of members is compared in the methods that have both. The methods disagree on it if two put it in opposite orders, each by more than any stated margin, and it's otherwise too close to tell if one is within that margin. Signs are counted likewise. A percentage is null where the mean size is within the margin. Agreement between methods doesn't show that they're right.", "quantities": [{"quantity": "1000 over the mean static permittivity", "methods_and_checks": ["DFT in VASP at 0 K, in small ordered cells, from structures that the learned potential PET-MAD proposed. Each functional has its own relaxations. A ferroelectric cell's permittivity is that of one frozen domain. So a dopant or strain that makes it more polar can lower it here, and yet raise it at room temperature, by bringing the Curie point nearer. No such permittivity has a check against measurements. Of the checks against measurements that bear on such cells, r²SCAN+rVV10 passed 2 and missed 3, as the members' records say. It missed the check of changes with doping and alloying. A doped cell is one arrangement in one shape of cell, either of which can decide the sign of a change."], "members": [{"member": "1 Al for Ti", "note": "As the cell repeats, its added La and Al atoms form endless rows of sites under 4 Å apart. By formal charges, its ions' shifts give a polarisation in µC/cm² of 0.9 in r²SCAN+rVV10, 0.9 in PBEsol and 1 in the LDA. Its own record lists a doubt.", "r²SCAN+rVV10": 27.7, "PBEsol": 16.2, "LDA": 25.4}, {"member": "1 Na for Sr", "note": "By formal charges, its ions' shifts give a polarisation in µC/cm² of 4.2 in r²SCAN+rVV10, 5.5 in PBEsol and 5.1 in the LDA. Its own record lists a doubt.", "r²SCAN+rVV10": 16.3, "PBEsol": 19.5, "LDA": 21.7}, {"member": "1 Sc for Ti", "note": "As the cell repeats, its added La and Sc atoms form endless rows of sites under 4 Å apart. By formal charges, its ions' shifts give a polarisation in µC/cm² of 3.9 in r²SCAN+rVV10, 4.3 in PBEsol and 4.1 in the LDA. Its own record lists a doubt.", "r²SCAN+rVV10": 19.4, "PBEsol": 15.1, "LDA": 21.1}], "agreement": {"margin": 0.4, "all methods": {"on_each_member's_sign": {"agree": 3, "disagree": 0}, "on_each_pair's_order": {"agree": 1, "disagree": 2}}, "PBEsol against r²SCAN+rVV10": {"on_each_member's_sign": {"agree": 3, "disagree": 0}, "on_each_pair's_order": {"agree": 1, "disagree": 2}, "mean_difference": -4.2, "mean_absolute_difference_as_percent_of_the_mean_size": 30.0, "mean_absolute_difference_in_changes_between_members_as_percent_of_their_mean_size": 128.9}, "LDA against r²SCAN+rVV10": {"on_each_member's_sign": {"agree": 3, "disagree": 0}, "on_each_pair's_order": {"agree": 2, "disagree": 1}, "mean_difference": 1.6, "mean_absolute_difference_as_percent_of_the_mean_size": 14.8, "mean_absolute_difference_in_changes_between_members_as_percent_of_their_mean_size": 67.5}}}, {"quantity": "the permittivity between fields of ±1 MV/cm along the most polarisable axis", "methods_and_checks": ["DFT in VASP at 0 K, in small ordered cells, from structures that the learned potential PET-MAD proposed. Each functional has its own relaxations. Of the checks against measurements that bear on such cells, r²SCAN+rVV10 passed none and missed 1, as the members' records say. A doped cell is one arrangement in one shape of cell, either of which can decide the sign of a change."], "members": [{"member": "1 Al for Ti", "note": "As the cell repeats, its added La and Al atoms form endless rows of sites under 4 Å apart. Its own record lists a doubt.", "r²SCAN+rVV10": 43.8, "PBEsol": 61.4, "LDA": 47.7}, {"member": "1 Na for Sr", "note": "The field switches it in the LDA. Its own record lists a doubt.", "r²SCAN+rVV10": 93.6, "PBEsol": 68.7, "LDA": 99.4}, {"member": "1 Sc for Ti", "note": "As the cell repeats, its added La and Sc atoms form endless rows of sites under 4 Å apart. Its own record lists a doubt.", "r²SCAN+rVV10": 61.1, "PBEsol": 73.1, "LDA": 58.2}], "agreement": {"margin": 2.1, "all methods": {"on_each_member's_sign": {"agree": 3, "disagree": 0}, "on_each_pair's_order": {"agree": 2, "disagree": 1}}, "PBEsol against r²SCAN+rVV10": {"on_each_member's_sign": {"agree": 3, "disagree": 0}, "on_each_pair's_order": {"agree": 2, "disagree": 1}, "mean_difference": 1.57, "mean_absolute_difference_as_percent_of_the_mean_size": 27.5, "mean_absolute_difference_in_changes_between_members_as_percent_of_their_mean_size": 85.3}, "LDA against r²SCAN+rVV10": {"on_each_member's_sign": {"agree": 3, "disagree": 0}, "on_each_pair's_order": {"agree": 3, "disagree": 0}, "mean_difference": 2.27, "mean_absolute_difference_as_percent_of_the_mean_size": 6.3, "mean_absolute_difference_in_changes_between_members_as_percent_of_their_mean_size": 17.5}}}, {"quantity": "the gap, in eV", "methods_and_checks": ["DFT in VASP at 0 K, in small ordered cells, from structures that the learned potential PET-MAD proposed. Each functional has its own relaxations, but for the hybrids and any G₀W₀, which are on the r²SCAN+rVV10 structures. Of the checks against measurements that bear on such cells, HSE06 passed 1 and missed none, as the members' records say. A doped cell is one arrangement in one shape of cell, either of which can decide the sign of a change."], "members": [{"member": "1 Al for Ti", "note": "As the cell repeats, its added La and Al atoms form endless rows of sites under 4 Å apart. Its own record lists a doubt.", "r²SCAN+rVV10": 2.28, "PBEsol": 1.87, "LDA": 1.85, "HSE06": 3.39, "dielectric-dependent hybrid": 3.74}, {"member": "1 Na for Sr", "note": "Its own record lists a doubt.", "r²SCAN+rVV10": 2.45, "PBEsol": 2.03, "LDA": 2.03, "HSE06": 3.58, "dielectric-dependent hybrid": 3.86}, {"member": "1 Sc for Ti", "note": "As the cell repeats, its added La and Sc atoms form endless rows of sites under 4 Å apart. Its own record lists a doubt.", "r²SCAN+rVV10": 2.3, "PBEsol": 1.87, "LDA": 1.83, "HSE06": 3.43, "dielectric-dependent hybrid": 3.75}], "agreement": {"margin": 0.02, "all methods": {"on_each_member's_sign": {"agree": 3, "disagree": 0}, "on_each_pair's_order": {"agree": 2, "disagree": 0, "too_close_to_tell": 1}}, "PBEsol against r²SCAN+rVV10": {"on_each_member's_sign": {"agree": 3, "disagree": 0}, "on_each_pair's_order": {"agree": 2, "disagree": 0, "too_close_to_tell": 1}, "mean_difference": -0.42, "mean_absolute_difference_as_percent_of_the_mean_size": 17.9, "mean_absolute_difference_in_changes_between_members_as_percent_of_their_mean_size": 11.8}, "LDA against r²SCAN+rVV10": {"on_each_member's_sign": {"agree": 3, "disagree": 0}, "on_each_pair's_order": {"agree": 2, "disagree": 0, "too_close_to_tell": 1}, "mean_difference": -0.44, "mean_absolute_difference_as_percent_of_the_mean_size": 18.8, "mean_absolute_difference_in_changes_between_members_as_percent_of_their_mean_size": 29.4}, "HSE06 against r²SCAN+rVV10": {"on_each_member's_sign": {"agree": 3, "disagree": 0}, "on_each_pair's_order": {"agree": 2, "disagree": 0, "too_close_to_tell": 1}, "mean_difference": 1.12, "mean_absolute_difference_as_percent_of_the_mean_size": 47.9, "mean_absolute_difference_in_changes_between_members_as_percent_of_their_mean_size": 11.8}, "dielectric-dependent hybrid against r²SCAN+rVV10": {"on_each_member's_sign": {"agree": 3, "disagree": 0}, "on_each_pair's_order": {"agree": 2, "disagree": 0, "too_close_to_tell": 1}, "mean_difference": 1.44, "mean_absolute_difference_as_percent_of_the_mean_size": 61.5, "mean_absolute_difference_in_changes_between_members_as_percent_of_their_mean_size": 29.4}}}]}